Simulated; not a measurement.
{"formula": "La2PdPt3As4", "space_group": "P-4m2", "property": "Bader charges", "method": {"name": "r²SCAN, with Bader's analysis of the density", "program": "our DFT code", "known_error": "In our tests on over 100 crystals, our DFT code's and VASP's mean charges of an element differed by 0.01 e in the median, and by about 0.3 e at most, in perchlorates, where our DFT code's match a calculation with all the electrons."}, "notes": ["Sites are numbered by element in the order of the structure's list, and are given only where an element's atoms differ by 0.05 e or more.", "A Bader charge is not an oxidation state: in a salt it's usually smaller, and in an alloy it also counts how the atoms share the space.", "Our own script averages the atoms' charges, and gives any maximum of the density on a bond between two like atoms of a non-metal or metalloid to those atoms.", "Electrons between the atoms, as in an electride, count as an atom's unless the density has a maximum there.", "The values leave out spin–orbit coupling."], "structure": {"cell": {"a": 4.489, "c": 9.818}, "sites": [["La", "2g", 0, 0.5, 0.2485], ["Pd", "1a", 0, 0, 0], ["Pt", "1b", 0.5, 0.5, 0], ["Pt", "2g", 0, 0.5, 0.6159], ["As", "1c", 0.5, 0.5, 0.5], ["As", "1d", 0, 0, 0.5], ["As", "2g", 0, 0.5, 0.8694]], "relaxed_in": "r²SCAN", "starting_structure": "a calculated one from the Alexandria database"}, "values": {"mean_charges_e": {"La": 1.68, "Pd": -0.35, "Pt": -0.8, "As": -0.15}, "charges_of_unlike_sites_e": {"Pt1": -0.75, "Pt2": -0.83, "As1": -0.06, "As2": -0.05, "As3": -0.25}, "mean_basin_volumes_Å3": {"La": 21.3, "Pd": 18.6, "Pt": 21.6, "As": 17.9}}, "ground_state": {"method": "r²SCAN", "program": "our DFT code", "energy_above_hull_meV_per_atom": 39, "magnetic_order": "none"}, "run_times": {"this_property": ["Our DFT code, r²SCAN single point with Bader charges (10 atoms, 432 k-points): 42 s on 4 vCPUs (AMD EPYC)."]}}